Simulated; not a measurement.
{"formula": "Sr4YS5", "space_group": "I4/m", "property": "relaxed structure and formation energy", "method": {"name": "r²SCAN+rVV10", "program": "dft"}, "notes": ["A learned potential took the relaxation's first steps, and DFT finished it. No distortion of lower symmetry was looked for, except any that an order of spins or orbitals brings, so the crystal may be unstable against one.", "The hull is built from a list of measured and predicted phases of these elements, in the same method. Most of those were relaxed by a learned potential and then loosely by DFT, which in a few left the potential's cell as it was.", "In our tests the cohesive energies of 22 transition metals missed by 0.4 eV per atom on average, and a compound carries its elements' errors in proportion.", "The states at the Fermi level are averaged over about 0.1 eV.", "A label such as S1 counts that element's sites, in the structure's order.", "Our list of phases has no other structure of this formula, so none was compared."], "values": {"formation_energy_eV_per_atom": -2.415, "energy_above_hull_meV_per_atom": 38, "cohesive_energy_eV_per_atom": 5.17, "band_gap_eV": 0.0, "states_at_fermi_level_per_eV_per_atom": 0.24, "unenhanced_sommerfeld_coefficient_mJ_per_K2_per_mol_of_atoms": 0.57, "density_g_per_cm3": 3.9, "volume_Å3_per_atom": 25.53, "magnetic_order": "none", "dimensions_of_bonding": 3, "is_polar": false, "nearest_neighbours_Å": {"Y–S": 2.8, "Sr–S": 2.94}, "neighbours": {"Sr": "6 S at 2.94 to 3.05 Å [SrS₆ octahedron, angles 84 to 93°]", "Y": "6 S (4 at 2.80 and 2 at 2.95 Å) [YS₆ octahedron]", "S1": "4 Sr at 2.94 Å and 2 Y at 2.95 Å", "S2": "1 Y at 2.80 Å and 5 Sr at 2.95 to 3.05 Å"}, "lowest_mixture_of_other_formulas": [{"formula": "SrS", "space_group": "Fm-3m", "share_of_atoms": 0.8, "formation_energy_eV_per_atom": -2.489, "structure_is_from": "the Materials Project"}, {"formula": "YS", "space_group": "Fm-3m", "share_of_atoms": 0.2, "formation_energy_eV_per_atom": -2.308, "structure_is_from": "the Materials Project"}], "energy_above_that_mixture_meV_per_atom": 38}, "structure": {"cell": {"a": 9.309, "c": 5.891}, "sites": [["Sr", "8h", 0.1999, 0.4033, 0], ["Y", "2a", 0, 0, 0], ["S", "2b", 0, 0, 0.5], ["S", "8h", 0.0953, 0.7143, 0]], "relaxed_in": "r²SCAN+rVV10", "before_relaxation": {"source": "a calculated one from the Alexandria database", "space_group": "I4/m", "cell": {"a": 9.378, "c": 5.937}, "sites": [["Sr", "8h", 0.2002, 0.4029, 0], ["Y", "2a", 0, 0, 0], ["S", "2b", 0, 0, 0.5], ["S", "8h", 0.0949, 0.7147, 0]]}}, "notes_on_the_results": {"notes": ["Through its 6 S, Sr shares edges with 9 Sr and 3 Y, and corners with 5 Sr (Sr–S–Sr 174 to 180°) and 1 Y. Through its 6 S, Y shares edges with 12 Sr, and corners with 4 Sr and 2 Y (Y–S–Y 180°).", "The formation energy is relative to fcc Sr (ferromagnetic in r²SCAN+rVV10, unlike the real metal; the moments lower that metal by about 8 meV per Sr atom), hcp Y (ferromagnetic in r²SCAN+rVV10, unlike the real metal; the moments lower that metal by about 40 meV per Y atom) and orthorhombic S₈.", "No lower state came from starting with parallel or opposed spins."], "on_the_method": {"known_error": "On compounds with a large volume per atom in our tests, it missed measured formation enthalpies by 0.06 eV per atom and volumes by 1.7% on average. Its competing phases and elements may have used any of our builds. Put on one zero, their energies agreed within 0.13 meV per atom in nine of ten, but about one magnetic run in fifty ended in another state."}}, "run_times": {"relaxation_and_ground_state": ["The learned potential PET-MAD, first guess at the structure, which DFT may not use (10 atoms): 13 s on 4 vCPUs (AMD EPYC).", "r²SCAN+rVV10 single point, 3 runs (10 atoms): from 8 s (160 k-points, light settings) to 9 s (32 k-points, spin-polarised) on 4 vCPUs (AMD EPYC), summing to 25 s.", "r²SCAN+rVV10 single point, 7 runs: from 6 s (10 atoms, 160 k-points, spin-polarised, light settings) to 16 s (20 atoms, 96 k-points, spin-polarised, light settings) on 16 vCPUs (AMD EPYC), summing to 66 s.", "r²SCAN+rVV10 relaxation (10 atoms, 160 k-points, 5 steps): 9 s on 16 vCPUs (AMD EPYC).", "r²SCAN+rVV10 single point with band energies (10 atoms, 180 k-points, bands at 125 k-points): 11 s on 16 vCPUs (AMD EPYC).", "Together these used 25 vCPU-minutes."]}}